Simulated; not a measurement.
{"material": "amorphous Sc₀.₉Ta₀.₁O₁.₃₇N₀.₁₅ on monolayer WSe₂", "family": "amorphous insulators on monolayer channels", "design": {"channel": "WSe2", "host": "Sc", "guest": "Ta", "share": 0.1, "nitrogen": 0.1}, "what": "one periodic stack of amorphous Sc₀.₉Ta₀.₁O₁.₃₇N₀.₁₅ and monolayer WSe₂, with two interfaces", "formula": "Sc45Ta5W12H8N8O72Se24", "method": "A stack is periodic, with one perfect trigonal prismatic sheet of 12 formula units between the two faces of a film of the insulator. The film was melted and quenched alone by the learned potential PET-MAD, with every mass set to 25 u, and four hydrogens on each face, which extra anions balance (two H₂O in an oxide). Restraints kept it within 21 Å, the anions apart, and each hydrogen on an anion near its face. That potential, with D3's dispersion, laid the sheet on the film and set the stack's height. Then r²SCAN+rVV10 relaxed its atoms for up to about eight steps at Γ, and r²SCAN at one other k-point lined up the sheet and the film's middle by the potentials at their atoms. The insulator's edges are medians over 6 cells of the glass alone, which PET-MAD quenched and r²SCAN relaxed. They are from PBE0 with 1/ε∞ of exact exchange, in one snapshot of PET-MAD's zero-point and 300 K vibrations. The sheet is cut from the 2H crystal, as r²SCAN+rVV10 relaxes that. Its edges are the free sheet's in HSE06, each moved as spin–orbit coupling moves r²SCAN's. The code is our DFT code, but for the crystal, the spin–orbit shifts and the glass's ε∞, which are VASP's.", "check_against_measurements": {"summary": "This method failed its check, against 20 barriers for holes by photoemission on MoS₂ and WS₂ of one or more layers. A change of insulator was 1.31 eV off (root mean square), where 0.5 was allowed and predicting no change gives 1.28. The values were 1.0 eV off, and the worst, one each of TiO₂ and ZnO, 2.5 eV. Three changes of channel on silica were 0.95 eV off, against 0.57. Six conduction edges by internal photoemission were from 0.4 eV too low to 1.4 eV too high. These figures are from before hydrogen was tethered to the anions in the melt. The channel's gap, which the barrier for electrons subtracts, is unchecked, as are the density, the permittivity and the bonds.", "properties": {}}, "caveats": ["The barriers rest on the dipoles of the film's faces, which the potential and the assumed amount of hydrogen set, and the standard errors leave that out. The potential feels no long-range field, and nothing keeps a film unpolarised. So a stack's barriers are for the film's middle, between faces whose own can differ by 2 eV. An insulator that is grown on a sheet may meet it quite differently, and its screening of the sheet's gap isn't included.", "A stack has a gap if r²SCAN gives it over 0.3 eV at its one k-point. The others are averaged in, and the mean is unsound if they are the majority.", "By our own rule, a cell is partly crystallised if its cations' strongest Bragg peak is over half a perfect crystal's. Glassy ones have 0.15 to 0.4 of it, and some lie between.", "The hybrid's gaps of these glasses can miss those of real films by about 2 eV either way. Silica's is 9.9 eV against a measured 8.9 (Afanas'ev and Stesmans, 2000).", "The quick quench leaves defects in some films, such as molecules of water, or silicon with under four anions."], "this_stack": {"electron_barrier_ev": 1.95, "hole_barrier_ev": 1.13, "r2scan_gap_at_one_k_point_ev": 1.888}, "mean_of_all_stacks": {"electron_barrier_ev": 1.68, "hole_barrier_ev": 1.401, "percent_with_a_gap": 100.0}, "partly_crystallised": false, "strongest_bragg_peak_of_the_cations": 0.364, "closest_pair_across_without_hydrogen": {"atoms": "Se–O", "angstrom": 2.74}, "hydrogens_on_no_anion": 0, "oxygens_with_two_or_more_hydrogens": 0, "quench_ps": 13.8, "structure_from_learned_potential": {"lattice_angstrom": [[11.424, 0.0, 0.0], [-5.712, 9.894, 0.0], [0.0, 0.0, 23.356]], "sites_fractional": [["W", 0.1611, 0.6512, 0.0688], ["Se", 0.8278, 0.3159, 0.9984], ["Se", 0.8276, 0.3175, 0.1416], ["W", 0.3289, 0.9834, 0.0693], ["Se", 0.9938, 0.6488, 0.9969], ["Se", 0.9941, 0.6487, 0.1394], ["W", 0.1611, 0.1503, 0.0703], ["Se", 0.8276, 0.8162, 0.0007], ["Se", 0.8337, 0.8176, 0.1398], ["W", 0.3278, 0.4836, 0.0711], ["Se", 0.9948, 0.1503, 0.9989], ["Se", 0.9962, 0.1515, 0.1423], ["W", 0.4955, 0.8176, 0.0709], ["Se", 0.1594, 0.4815, 0.0002], ["Se", 0.1601, 0.4859, 0.1402], ["W", 0.4951, 0.3169, 0.0705], ["Se", 0.1634, 0.9854, 0.9976], ["Se", 0.1626, 0.9832, 0.1404], ["W", 0.6612, 0.6482, 0.0718], ["Se", 0.3278, 0.3176, 0.0002], ["Se", 0.3279, 0.3165, 0.1417], ["W", 0.8298, 0.9865, 0.071], ["Se", 0.4969, 0.6507, 0.0013], ["Se", 0.4944, 0.6501, 0.1423], ["W", 0.6621, 0.1503, 0.0704], ["Se", 0.3302, 0.8166, 0.9981], ["Se", 0.3268, 0.8167, 0.141], ["W", 0.8268, 0.4825, 0.0692], ["Se", 0.4963, 0.1511, 0.9988], ["Se", 0.4944, 0.1493, 0.1412], ["W", 0.9986, 0.8169, 0.0686], ["Se", 0.6598, 0.484, 0.9989], ["Se", 0.6619, 0.482, 0.1423], ["W", 0.9932, 0.3156, 0.0706], ["Se", 0.6621, 0.9834, 0.9993], ["Se", 0.6619, 0.9841, 0.1423], ["O", 0.9074, 0.2481, 0.7355], ["Sc", 0.6859, 0.7644, 0.7783], ["Ta", 0.3873, 0.6516, 0.8384], ["O", 0.7891, 0.2338, 0.5156], ["Sc", 0.4423, 0.3387, 0.5248], ["O", 0.9819, 0.7389, 0.5618], ["Sc", 0.595, 0.0009, 0.8394], ["Sc", 0.8831, 0.8804, 0.5229], ["N", 0.1848, 0.3932, 0.2661], ["O", 0.5449, 0.0626, 0.4561], ["O", 0.8932, 0.1229, 0.2986], ["O", 0.5436, 0.2163, 0.3714], ["O", 0.8549, 0.039, 0.5221], ["O", 0.5489, 0.4185, 0.4477], ["Sc", 0.4157, 0.276, 0.3877], ["Sc", 0.1672, 0.0267, 0.46], ["Sc", 0.5832, 0.6091, 0.4571], ["O", 0.7274, 0.0004, 0.6599], ["Sc", 0.769, 0.3793, 0.5806], ["N", 0.8175, 0.8817, 0.8635], ["O", 0.7591, 0.5936, 0.2996], ["Ta", 0.1488, 0.9223, 0.5974], ["O", 0.4757, 0.4626, 0.6682], ["O", 0.5704, 0.8111, 0.4674], ["O", 0.6945, 0.7737, 0.2524], ["Sc", 0.0522, 0.3569, 0.6645], ["Sc", 0.2508, 0.2662, 0.8032], ["O", 0.9125, 0.9039, 0.3212], ["O", 0.7087, 0.213, 0.6296], ["O", 0.7318, 0.806, 0.5845], ["Sc", 0.6846, 0.1685, 0.3546], ["O", 0.2337, 0.0746, 0.7812], ["Sc", 0.8372, 0.9082, 0.6627], ["N", 0.0706, 0.5429, 0.4625], ["Sc", 0.8758, 0.7668, 0.2597], ["O", 0.7908, 0.3437, 0.4064], ["Sc", 0.3876, 0.0677, 0.7343], ["O", 0.3708, 0.5543, 0.429], ["O", 0.1955, 0.555, 0.6986], ["Sc", 0.8383, 0.491, 0.3433], ["Sc", 0.9316, 0.6238, 0.4848], ["O", 0.5887, 0.934, 0.3447], ["O", 0.9754, 0.1826, 0.6203], ["O", 0.2859, 0.2741, 0.578], ["O", 0.1743, 0.4504, 0.5857], ["Sc", 0.5792, 0.6025, 0.3036], ["Sc", 0.523, 0.7728, 0.5542], ["O", 0.9752, 0.9657, 0.4328], ["Sc", 0.7468, 0.9238, 0.306], ["O", 0.4756, 0.7107, 0.7594], ["Sc", 0.9436, 0.3292, 0.4489], ["O", 0.8205, 0.1218, 0.4081], ["O", 0.3271, 0.7159, 0.5338], ["O", 0.4344, 0.7005, 0.6365], ["O", 0.9717, 0.6753, 0.7242], ["O", 0.6872, 0.2919, 0.7493], ["O", 0.7761, 0.4591, 0.5061], ["Sc", 0.6211, 0.6138, 0.6192], ["O", 0.4397, 0.42, 0.3319], ["O", 0.783, 0.1621, 0.8469], ["O", 0.5172, 0.8193, 0.8721], ["O", 0.0517, 0.7664, 0.2601], ["N", 0.7431, 0.5287, 0.634], ["O", 0.3131, 0.4775, 0.7955], ["O", 0.9823, 0.8555, 0.6536], ["N", 0.6466, 0.7258, 0.3746], ["O", 0.0338, 0.8098, 0.8248], ["O", 0.5683, 0.6234, 0.8454], ["O", 0.5564, 0.2618, 0.5523], ["Sc", 0.2683, 0.4215, 0.3543], ["Sc", 0.5029, 0.0949, 0.6052], ["O", 0.323, 0.5377, 0.9037], ["O", 0.3226, 0.9737, 0.5627], ["O", 0.7225, 0.4454, 0.853], ["Sc", 0.8586, 0.7807, 0.3933], ["O", 0.2097, 0.3169, 0.7048], ["Sc", 0.9, 0.1046, 0.7902], ["Sc", 0.1292, 0.6814, 0.3975], ["Sc", 0.7106, 0.1467, 0.7083], ["O", 0.5786, 0.9717, 0.5608], ["Sc", 0.8849, 0.6246, 0.8059], ["O", 0.671, 0.7505, 0.6924], ["Sc", 0.5461, 0.8506, 0.6932], ["N", 0.9659, 0.4879, 0.6282], ["N", 0.0894, 0.0127, 0.5439], ["O", 0.5161, 0.5633, 0.5411], ["O", 0.708, 0.5908, 0.7694], ["Sc", 0.7857, 0.109, 0.585], ["Sc", 0.8144, 0.3358, 0.8139], ["Ta", 0.5614, 0.4538, 0.8338], ["O", 0.1589, 0.7646, 0.6345], ["Ta", 0.9425, 0.6376, 0.6401], ["Ta", 0.4846, 0.7573, 0.3811], ["Sc", 0.6176, 0.405, 0.7042], ["Sc", 0.0928, 0.2084, 0.552], ["Sc", 0.0713, 0.9087, 0.7369], ["O", 0.2053, 0.2083, 0.3763], ["Sc", 0.1336, 0.6487, 0.7518], ["N", 0.9387, 0.658, 0.3967], ["Sc", 0.3565, 0.5241, 0.7118], ["O", 0.4956, 0.0002, 0.6865], ["O", 0.044, 0.5503, 0.3173], ["Sc", 0.2427, 0.8938, 0.8307], ["Sc", 0.695, 0.0254, 0.472], ["Sc", 0.3182, 0.2584, 0.6582], ["O", 0.1883, 0.8658, 0.4542], ["O", 0.4432, 0.0284, 0.8164], ["O", 0.3487, 0.1861, 0.4682], ["O", 0.6721, 0.9696, 0.7679], ["O", 0.7946, 0.3118, 0.2971], ["O", 0.102, 0.3098, 0.4831], ["O", 0.7877, 0.7122, 0.4747], ["O", 0.4014, 0.3445, 0.8725], ["O", 0.4761, 0.2207, 0.6705], ["Sc", 0.2231, 0.517, 0.4951], ["Sc", 0.228, 0.6364, 0.6129], ["Sc", 0.9782, 0.3267, 0.2933], ["O", 0.0682, 0.1824, 0.8288], ["O", 0.2317, 0.8599, 0.7479], ["O", 0.2557, 0.7083, 0.8267], ["Sc", 0.3679, 0.8962, 0.4841], ["O", 0.4056, 0.6373, 0.3196], ["O", 0.0542, 0.3325, 0.3705], ["Sc", 0.6355, 0.2775, 0.4641], ["O", 0.2235, 0.04, 0.6644], ["O", 0.9764, 0.5154, 0.8032], ["O", 0.4725, 0.349, 0.7688], ["O", 0.9022, 0.9378, 0.7476], ["O", 0.3406, 0.7834, 0.4088], ["Sc", 0.0004, 0.1233, 0.3742], ["H", 0.2409, 0.4848, 0.2469], ["H", 0.0588, 0.6199, 0.2886], ["H", 0.202, 0.3275, 0.243], ["H", 0.1363, 0.8288, 0.2426], ["H", 0.3336, 0.4581, 0.9034], ["H", 0.8559, 0.9721, 0.8843], ["H", 0.8985, 0.8659, 0.8616], ["H", 0.748, 0.8141, 0.8915]]}, "structure_after_r2scan": {"lattice_angstrom": [[11.424, 0.0, 0.0], [-5.712, 9.894, 0.0], [0.0, 0.0, 23.356]], "sites_fractional": [["W", 0.1651, 0.6059, 0.0652], ["Se", 0.8315, 0.2717, 0.9957], ["Se", 0.8327, 0.2735, 0.1396], ["W", 0.3338, 0.9396, 0.0668], ["Se", 0.9978, 0.6044, 0.9938], ["Se", 0.0003, 0.6044, 0.1377], ["W", 0.1654, 0.1058, 0.0673], ["Se", 0.8315, 0.7714, 0.9972], ["Se", 0.8375, 0.7723, 0.1384], ["W", 0.3327, 0.4392, 0.0667], ["Se", 0.9981, 0.105, 0.9961], ["Se", 0.0003, 0.1066, 0.1399], ["W", 0.4999, 0.7721, 0.0681], ["Se", 0.1618, 0.4346, 0.9958], ["Se", 0.165, 0.4408, 0.1361], ["W", 0.4982, 0.2719, 0.0677], ["Se", 0.1673, 0.9399, 0.9949], ["Se", 0.1669, 0.9391, 0.1379], ["W", 0.6656, 0.6045, 0.0692], ["Se", 0.3316, 0.2715, 0.9959], ["Se", 0.3314, 0.2725, 0.1391], ["W", 0.8334, 0.9401, 0.0687], ["Se", 0.5033, 0.607, 0.9972], ["Se", 0.4973, 0.6042, 0.14], ["W", 0.6659, 0.1064, 0.0681], ["Se", 0.3347, 0.7732, 0.9953], ["Se", 0.3309, 0.7713, 0.1383], ["W", 0.8323, 0.4389, 0.0669], ["Se", 0.5008, 0.1071, 0.9957], ["Se", 0.4982, 0.1053, 0.1393], ["W", 0.0016, 0.7713, 0.0663], ["Se", 0.6642, 0.4393, 0.9965], ["Se", 0.6658, 0.4369, 0.1398], ["W", 0.9967, 0.2704, 0.0676], ["Se", 0.6669, 0.9397, 0.9972], ["Se", 0.6657, 0.9397, 0.14], ["O", 0.9028, 0.267, 0.7406], ["Sc", 0.6928, 0.7851, 0.7765], ["Ta", 0.3941, 0.6733, 0.8385], ["O", 0.7904, 0.2423, 0.515], ["Sc", 0.4309, 0.3383, 0.5273], ["O", 0.9819, 0.745, 0.5623], ["Sc", 0.5961, 0.0255, 0.8392], ["Sc", 0.88, 0.8865, 0.5209], ["N", 0.1804, 0.4121, 0.2654], ["O", 0.5534, 0.0761, 0.4507], ["O", 0.8976, 0.1189, 0.2962], ["O", 0.5439, 0.2344, 0.3717], ["O", 0.8614, 0.0532, 0.5255], ["O", 0.5373, 0.4208, 0.4501], ["Sc", 0.4016, 0.274, 0.3894], ["Sc", 0.1627, 0.0323, 0.4543], ["Sc", 0.5769, 0.611, 0.4589], ["O", 0.7278, 0.0143, 0.6598], ["Sc", 0.7631, 0.3917, 0.583], ["N", 0.822, 0.9218, 0.8671], ["O", 0.7459, 0.5834, 0.3016], ["Ta", 0.1461, 0.9296, 0.5949], ["O", 0.472, 0.4732, 0.6691], ["O", 0.5769, 0.827, 0.4667], ["O", 0.6895, 0.7672, 0.252], ["Sc", 0.0571, 0.3804, 0.6636], ["Sc", 0.2541, 0.2911, 0.8032], ["O", 0.9056, 0.8995, 0.3218], ["O", 0.7039, 0.2241, 0.6302], ["O", 0.7268, 0.8163, 0.5835], ["Sc", 0.6741, 0.1688, 0.3591], ["O", 0.2382, 0.1177, 0.7656], ["Sc", 0.8354, 0.9197, 0.6609], ["N", 0.0711, 0.55, 0.4624], ["Sc", 0.8658, 0.7564, 0.2625], ["O", 0.7903, 0.3488, 0.4086], ["Sc", 0.3937, 0.0886, 0.7397], ["O", 0.3709, 0.5723, 0.43], ["O", 0.2033, 0.5777, 0.6977], ["Sc", 0.836, 0.4892, 0.3444], ["Sc", 0.9293, 0.6289, 0.4854], ["O", 0.5921, 0.9425, 0.3435], ["O", 0.9766, 0.2023, 0.6216], ["O", 0.2777, 0.2809, 0.5818], ["O", 0.1745, 0.4762, 0.5878], ["Sc", 0.571, 0.6002, 0.3055], ["Sc", 0.5276, 0.7896, 0.5534], ["O", 0.9572, 0.9607, 0.4355], ["Sc", 0.7437, 0.9236, 0.303], ["O", 0.4798, 0.7306, 0.76], ["Sc", 0.9469, 0.3334, 0.4487], ["O", 0.8232, 0.1289, 0.4079], ["O", 0.3313, 0.7336, 0.5327], ["O", 0.4403, 0.7186, 0.6359], ["O", 0.9705, 0.6997, 0.7249], ["O", 0.6741, 0.294, 0.7517], ["O", 0.7732, 0.4658, 0.5072], ["Sc", 0.6137, 0.6248, 0.6193], ["O", 0.4151, 0.4209, 0.3359], ["O", 0.7853, 0.1813, 0.8488], ["O", 0.5135, 0.8445, 0.8725], ["O", 0.0385, 0.7524, 0.2578], ["N", 0.7378, 0.5423, 0.6347], ["O", 0.3225, 0.4989, 0.7966], ["O", 0.9799, 0.8691, 0.6518], ["N", 0.6414, 0.7251, 0.3749], ["O", 0.0432, 0.8313, 0.8273], ["O", 0.5783, 0.6536, 0.8468], ["O", 0.5535, 0.2705, 0.5539], ["Sc", 0.2698, 0.4605, 0.3536], ["Sc", 0.4976, 0.1058, 0.6077], ["O", 0.3289, 0.5603, 0.9044], ["O", 0.3218, 0.978, 0.5629], ["O", 0.7289, 0.4688, 0.8527], ["Sc", 0.8494, 0.7787, 0.3945], ["O", 0.2084, 0.3396, 0.7068], ["Sc", 0.9001, 0.1183, 0.7942], ["Sc", 0.1295, 0.6921, 0.3988], ["Sc", 0.7113, 0.1599, 0.709], ["O", 0.5803, 0.9873, 0.5597], ["Sc", 0.8896, 0.6462, 0.807], ["O", 0.6698, 0.7644, 0.692], ["Sc", 0.547, 0.8678, 0.6937], ["N", 0.9566, 0.4982, 0.634], ["N", 0.0869, 0.0176, 0.5412], ["O", 0.5072, 0.5725, 0.5417], ["O", 0.7121, 0.6128, 0.7705], ["Sc", 0.7865, 0.126, 0.5859], ["Sc", 0.8242, 0.3518, 0.8086], ["Ta", 0.5698, 0.4809, 0.8353], ["O", 0.1548, 0.7739, 0.6396], ["Ta", 0.9367, 0.6508, 0.6419], ["Ta", 0.4888, 0.7711, 0.3835], ["Sc", 0.6119, 0.4161, 0.7055], ["Sc", 0.0836, 0.2051, 0.5524], ["Sc", 0.0768, 0.933, 0.7354], ["O", 0.189, 0.1533, 0.382], ["Sc", 0.1329, 0.6709, 0.7458], ["N", 0.9354, 0.6607, 0.3968], ["Sc", 0.3596, 0.5417, 0.7124], ["O", 0.4938, 0.014, 0.6883], ["O", 0.0467, 0.5479, 0.3227], ["Sc", 0.2428, 0.8886, 0.8344], ["Sc", 0.7022, 0.0408, 0.4735], ["Sc", 0.3074, 0.2637, 0.6632], ["O", 0.1859, 0.8704, 0.4533], ["O", 0.4342, 0.0444, 0.8216], ["O", 0.3489, 0.1849, 0.4713], ["O", 0.6714, 0.9895, 0.768], ["O", 0.7938, 0.3084, 0.3003], ["O", 0.107, 0.3226, 0.4868], ["O", 0.781, 0.7104, 0.4762], ["O", 0.4112, 0.3746, 0.8757], ["O", 0.4718, 0.2337, 0.6725], ["Sc", 0.224, 0.529, 0.4987], ["Sc", 0.2393, 0.6632, 0.6132], ["Sc", 0.9738, 0.319, 0.296], ["O", 0.0717, 0.2016, 0.8302], ["O", 0.2337, 0.8842, 0.7503], ["O", 0.2538, 0.7174, 0.8236], ["Sc", 0.3701, 0.9117, 0.4832], ["O", 0.4049, 0.6524, 0.3204], ["O", 0.0622, 0.3255, 0.3715], ["Sc", 0.6326, 0.2894, 0.4646], ["O", 0.2191, 0.0491, 0.659], ["O", 0.98, 0.5374, 0.7987], ["O", 0.4781, 0.3741, 0.7713], ["O", 0.8991, 0.9514, 0.7475], ["O", 0.344, 0.7971, 0.4089], ["Sc", 0.996, 0.1114, 0.3726], ["H", 0.2264, 0.5019, 0.2444], ["H", 0.0612, 0.6118, 0.2916], ["H", 0.211, 0.3533, 0.2449], ["H", 0.1283, 0.8187, 0.2462], ["H", 0.3404, 0.4809, 0.9019], ["H", 0.8476, 0.0027, 0.8931], ["H", 0.9034, 0.9068, 0.8678], ["H", 0.7427, 0.8425, 0.8874]]}, "definitions": "The barrier for holes is the channel's valence edge less the insulator's, and that for electrons is the insulator's conduction edge less the channel's. By our own rule, the glass's valence edge passes over one filled level for every 20 anions, which in oxides usually puts it 0.2 to 0.7 eV under the highest, and with nitrogen can put it further. Its conduction edge passes over up to as many empty levels that are spread over fewer than ten atoms.", "run_times": ["r²SCAN and HSE06 on the channel in our DFT code, 2 runs (3 to 12 atoms): 24 to 45 s each on 16 vCPUs (AMD EPYC, Intel Xeon).", "melt, quench and vibrations of the glass with PET-MAD, 6 runs (106 atoms): 2,129 to 2,845 s each on 4 vCPUs (AMD EPYC).", "r²SCAN relaxation of the glass in our DFT code, 6 runs (106 atoms): 129 to 452 s each on 16 vCPUs (AMD EPYC).", "levels of the glass in our DFT code, once with HSE06 and twice with dielectric-dependent PBE0, 6 runs (106 atoms): 219 to 296 s each on 16 vCPUs (AMD EPYC).", "melt and quench of the film with PET-MAD, 16 runs (138 atoms): 1,621 to 3,573 s each on 4 vCPUs (AMD EPYC).", "relaxation of the sheet on the film with PET-MAD and D3, 16 runs (174 atoms): 411 to 830 s each on 4 vCPUs (AMD EPYC).", "r²SCAN+rVV10 relaxation of the stack in our DFT code, 16 runs (174 atoms): 95 to 420 s each on 16 vCPUs (AMD EPYC, Intel Xeon)."]}